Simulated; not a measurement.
{"material": "amorphous SiO₂/largely crystalline HfO₂ with an oxide layer of 50% Nb and 50% Sc, at 10.9×10¹⁴ cations/cm²", "family": "thinner and thicker dipole layers between amorphous silica and largely crystalline hafnia", "design": {"dopant": "Nb", "codopant": "Sc", "share": 50, "cations": 12}, "added_cations_1e14_per_cm2": {"Nb": 5.44, "Sc": 5.44}, "method": "Learned potentials made this structure. NEP89 quenched the two films, and PET-MAD relaxed them, and then, with every mass set to 25 u, melted the middle of the stack at 5000 K, held it at 3200 K for 4.5 ps, cooled it to 1400 K in 9 ps and then to 100 K, and relaxed it. r²SCAN at 500 eV (PAW, Γ point, dipole correction) then relaxed it for up to 12 steps, towards 0.12 eV/Å. Atoms tagged 0 stayed where the potentials put them, and those tagged 2 moved as one body. The undoped stacks' and crystalline oxides' values were calculated beforehand in the DFT code, with the same PAW files. A threshold shift is the vacuum step of a blank, which is the same stack with a layer of HfO₂, less this stack's. The blank's layer has as many cations as this one. What HSE06 adds to the blank is taken from a blank with eight. No cell was tested for whether bonds still join the silica to the hafnia.", "check_against_measurements": "At this dose the method failed its check. With La, Al and Y, mean shifts from the blank were 0.37 V off, where predicting no shift gives 0.29, though the three came out in the measured order. From the stack with no layer, which wasn't the check's zero, they were 0.20 V off. The measured values were interpolated or scaled from other doses, and the other elements and quantities are unchecked at this one. No measured shift was compared for Nb. Measured with Sc alone, in other stacks: −0.05 V for a whole film of its oxide, with fixed charge taken out (Adachi et al., ECS Transactions 11(4), 157, 2007).", "limits": "There is no silicon channel, gate metal or fixed charge, and the layer was put at the interface by hand. The potentials have no explicit long-range electrostatics. PET-MAD's energies favour large dipoles more than r²SCAN's do, so it probably exaggerates differences between layers. The slab's free faces can set its gap. The melt's height is fixed by an assumed volume for each oxide, which the added thickness mostly repeats.", "note": "This is one small glass. Its step scatters from glass to glass by 0.6 to 1.2 V, depending on the layer, so only the mean of many is a prediction. A state's shares are as the DFT code divides it among the atoms, and another division would give other shares.", "zero_of_the_shifts": "The blank only adds HfO₂ to HfO₂, which should shift nothing, yet its vacuum step lies 0.41 ± 0.05 V from that of the stack with no layer, for an unknown cause. So the zero of these shifts is unsure by about that much, and those from the blank were mostly more negative than the measured ones. This layer's mean shift is negative from the blank and positive from the stack with no layer, so the calculation doesn't show which way it moves a threshold.", "threshold_shift_of_all_cells_V": {"mean": -0.199, "standard_error": 0.065, "cells": 128, "mean_from_the_stack_with_no_layer": 0.211}, "r2SCAN": {"vacuum_step_hafnia_less_silica_eV": -2.27, "slab_gap_eV": 2.764, "highest_filled_state_shares": {"O": 0.94, "Si": 0.04, "Hf": 0.0, "Nb": 0.0, "Sc": 0.01}, "lowest_empty_state_shares": {"O": 0.3, "Si": 0.0, "Hf": 0.03, "Nb": 0.63, "Sc": 0.04}, "threshold_shift_V": 0.917, "largest_force_left_eV_per_angstrom": 0.107, "dopants": {"Nb": {"effective_coordination_number": 5.17, "oxygen_bond_angstrom": 1.947, "share_of_its_oxygens_on_Si": 0.1, "share_of_its_oxygens_on_Hf": 0.69}, "Sc": {"effective_coordination_number": 4.91, "oxygen_bond_angstrom": 2.067, "share_of_its_oxygens_on_Si": 0.33, "share_of_its_oxygens_on_Hf": 0.57}}, "Si_O_Si_bridges": 42, "oxygens_on_one_Si": 12, "O_O_bonds": 0}, "structure_from_the_learned_potentials": {"cell_angstrom": [10.5, 10.5, 31.0], "elements": "O O O O Si Si O Si Si Si Si O O Si O O O O Si O O O Si O O O Si Si O Si Si Si Si O O O O Si O O O Si O Si O O O O Si O O O O O O Si Si O Si O O O O O Si O O O O Si O O Hf O O O O O O O O O O O O O O Hf O Hf O Hf O O Hf O O O O O Hf Hf O Hf O O O O O Hf O Hf Hf Hf O Hf O Hf O Hf O O O O O O Hf Hf Hf O Hf O O O Hf Hf Hf O O O O Hf Hf O O Nb O Sc O O Nb Sc O Sc Sc O O O Sc O O O O O Nb O O O O O O O O Nb O O Nb O Nb Sc", "tags": "111001101011111101001001001001000101011101111011100000110100111010100101112111121122211222112212121121212222222112221212121211122212112121121112111111111111111111111111111111111111", "positions_angstrom": [[1.153, 2.523, 12.308], [0.762, 6.915, 9.589], [5.304, 3.099, 14.821], [1.158, 9.436, 7.505], [10.282, 9.322, 8.311], [7.187, 4.396, 11.609], [3.681, 2.577, 12.572], [3.871, 9.848, 6.819], [5.148, 2.494, 13.268], [7.702, 5.45, 6.771], [3.882, 0.2, 9.757], [2.159, 8.501, 11.16], [10.48, 7.379, 12.007], [8.932, 4.972, 14.049], [5.872, 8.094, 16.597], [0.023, 7.774, 17.718], [6.388, 6.367, 6.571], [0.757, 8.036, 15.126], [8.786, 3.986, 9.164], [4.925, 8.612, 6.649], [10.267, 4.438, 9.474], [4.45, 1.598, 9.141], [5.206, 7.167, 7.332], [8.435, 3.636, 14.789], [5.641, 7.363, 8.897], [8.546, 9.056, 5.731], [3.198, 7.737, 12.158], [4.771, 2.083, 7.627], [7.656, 3.997, 6.036], [1.017, 5.348, 9.854], [1.164, 9.407, 5.893], [3.706, 4.853, 8.227], [9.131, 0.048, 6.134], [4.752, 4.967, 9.459], [3.899, 6.18, 7.292], [0.838, 2.377, 15.121], [9.299, 10.493, 7.764], [0.634, 1.761, 13.671], [7.614, 10.442, 12.313], [7.899, 3.555, 10.425], [9.624, 7.906, 7.851], [9.957, 9.026, 15.331], [5.308, 5.781, 14.921], [0.664, 8.085, 10.696], [7.743, 0.638, 15.013], [0.422, 7.996, 5.485], [4.914, 9.916, 10.674], [6.557, 5.791, 11.042], [5.324, 6.327, 10.151], [3.931, 3.467, 7.396], [6.352, 2.299, 7.495], [4.395, 0.877, 6.584], [0.125, 0.099, 5.428], [2.744, 9.601, 5.634], [8.218, 6.205, 14.819], [2.476, 1.58, 12.139], [9.46, 7.758, 6.215], [9.617, 1.384, 13.333], [7.792, 2.586, 6.842], [8.871, 6.288, 5.995], [1.267, 5.146, 11.437], [0.04, 10.299, 16.112], [9.422, 9.384, 13.861], [8.246, 1.367, 5.852], [8.526, 0.22, 13.564], [8.867, 2.793, 8.053], [5.385, 0.935, 13.436], [2.251, 5.004, 8.926], [7.91, 5.144, 8.376], [0.838, 6.124, 12.653], [3.472, 9.816, 8.407], [2.676, 0.779, 10.76], [1.882, 2.348, 19.86], [7.784, 9.559, 18.18], [1.549, 9.563, 25.57], [5.809, 2.523, 21.898], [4.731, 5.697, 17.68], [8.104, 4.082, 19.74], [8.473, 6.103, 21.931], [6.792, 6.065, 25.572], [3.31, 6.035, 21.882], [3.4, 7.697, 19.97], [1.864, 7.813, 23.753], [9.607, 9.568, 25.52], [9.604, 6.072, 25.527], [5.841, 9.329, 21.405], [3.457, 0.189, 15.86], [5.644, 0.815, 25.141], [4.394, 4.322, 23.56], [8.236, 6.068, 24.05], [3.236, 9.685, 21.821], [4.882, 7.54, 21.313], [4.394, 0.815, 23.555], [7.12, 4.317, 23.757], [6.336, 5.388, 18.945], [7.119, 0.816, 23.756], [6.393, 8.308, 13.795], [4.35, 6.075, 25.518], [5.731, 7.41, 19.208], [0.546, 2.997, 18.471], [5.648, 4.317, 25.144], [4.636, 0.705, 21.462], [7.118, 7.817, 23.759], [4.34, 4.159, 21.396], [1.867, 0.815, 23.753], [9.646, 0.816, 23.566], [9.606, 2.566, 25.521], [6.793, 9.567, 25.572], [1.865, 4.319, 23.747], [2.982, 9.564, 24.036], [4.351, 9.568, 25.51], [9.858, 1.068, 21.491], [1.841, 6.187, 20.287], [0.402, 0.815, 25.147], [9.645, 4.319, 23.567], [5.644, 7.816, 25.145], [3.218, 2.437, 21.878], [0.402, 4.316, 25.148], [3.169, 7.896, 16.24], [0.399, 7.814, 25.151], [6.108, 0.893, 19.97], [1.548, 6.061, 25.571], [0.932, 8.129, 20.473], [1.549, 2.568, 25.564], [5.547, 3.613, 19.684], [3.862, 2.842, 17.203], [7.256, 2.564, 15.977], [2.985, 6.066, 24.039], [8.234, 9.567, 24.049], [4.351, 2.567, 25.509], [9.659, 4.521, 21.399], [6.793, 2.566, 25.568], [8.858, 9.627, 21.853], [3.786, 8.819, 13.213], [8.236, 2.566, 24.047], [9.779, 7.68, 21.519], [2.983, 2.568, 24.034], [8.434, 2.701, 21.94], [0.412, 2.849, 21.262], [9.647, 7.813, 23.566], [0.551, 5.993, 21.884], [9.556, 4.278, 18.066], [1.42, 6.503, 16.407], [4.394, 7.815, 23.557], [8.056, 6.054, 17.938], [7.024, 2.492, 20.446], [6.144, 3.428, 12.374], [6.867, 9.912, 16.453], [0.943, 0.494, 20.466], [2.286, 6.746, 13.13], [6.56, 7.086, 15.078], [0.32, 1.626, 16.843], [8.512, 1.105, 20.043], [2.578, 9.299, 14.754], [7.457, 9.773, 20.178], [3.541, 1.039, 19.783], [6.43, 4.032, 17.085], [0.035, 5.381, 13.852], [5.764, 9.818, 12.44], [8.57, 7.956, 19.916], [5.88, 1.051, 16.997], [2.812, 5.065, 15.853], [10.454, 9.322, 9.93], [8.847, 2.498, 17.204], [3.864, 0.903, 17.474], [2.756, 4.267, 20.057], [3.934, 9.512, 18.295], [1.981, 1.053, 17.965], [10.462, 5.312, 19.627], [4.298, 6.985, 11.242], [2.312, 6.575, 18.215], [8.396, 4.91, 12.536], [8.55, 8.465, 16.054], [8.768, 7.825, 18.008], [1.875, 0.556, 13.412], [10.461, 5.221, 16.644], [4.074, 7.624, 17.951], [5.741, 5.72, 21.03], [4.466, 4.347, 16.203], [2.339, 9.594, 20.019]]}, "structure_after_r2SCAN": {"cell_angstrom": [10.5, 10.5, 31.0], "elements": "O O O O Si Si O Si Si Si Si O O Si O O O O Si O O O Si O O O Si Si O Si Si Si Si O O O O Si O O O Si O Si O O O O Si O O O O O O Si Si O Si O O O O O Si O O O O Si O O Hf O O O O O O O O O O O O O O Hf O Hf O Hf O O Hf O O O O O Hf Hf O Hf O O O O O Hf O Hf Hf Hf O Hf O Hf O Hf O O O O O O Hf Hf Hf O Hf O O O Hf Hf Hf O O O O Hf Hf O O Nb O Sc O O Nb Sc O Sc Sc O O O Sc O O O O O Nb O O O O O O O O Nb O O Nb O Nb Sc", "tags": "111001101011111101001001001001000101011101111011100000110100111010100101112111121122211222112212121121212222222112221212121211122212112121121112111111111111111111111111111111111111", "positions_angstrom": [[1.402, 2.661, 12.279], [0.794, 6.959, 9.577], [5.514, 3.164, 14.854], [1.158, 9.436, 7.505], [10.282, 9.322, 8.311], [7.312, 4.448, 11.615], [3.904, 2.621, 12.579], [3.871, 9.848, 6.819], [5.35, 2.528, 13.315], [7.702, 5.45, 6.771], [3.947, 0.182, 9.741], [2.284, 8.539, 11.091], [10.63, 7.473, 12.024], [9.134, 5.109, 13.967], [6.218, 8.261, 16.489], [0.414, 8.034, 17.614], [6.388, 6.367, 6.571], [1.075, 8.282, 15.033], [8.786, 3.986, 9.164], [4.925, 8.612, 6.649], [10.259, 4.484, 9.483], [4.45, 1.598, 9.141], [5.206, 7.167, 7.332], [8.675, 3.784, 14.734], [5.641, 7.363, 8.897], [8.546, 9.056, 5.731], [3.336, 7.822, 12.108], [4.771, 2.083, 7.627], [7.656, 3.997, 6.036], [1.023, 5.388, 9.833], [1.164, 9.407, 5.893], [3.706, 4.853, 8.227], [9.131, 0.048, 6.134], [4.76, 4.965, 9.459], [3.899, 6.18, 7.292], [1.093, 2.568, 15.096], [9.299, 10.493, 7.764], [0.852, 1.951, 13.65], [7.821, 10.65, 12.27], [7.961, 3.54, 10.454], [9.624, 7.906, 7.851], [10.256, 9.247, 15.233], [5.624, 5.877, 14.829], [0.763, 8.144, 10.67], [8.006, 0.821, 14.961], [0.422, 7.996, 5.485], [5.051, 9.936, 10.61], [6.626, 5.785, 11.004], [5.376, 6.313, 10.132], [3.931, 3.467, 7.396], [6.352, 2.299, 7.495], [4.395, 0.877, 6.584], [0.125, 0.099, 5.428], [2.744, 9.601, 5.634], [8.488, 6.362, 14.765], [2.68, 1.662, 12.128], [9.46, 7.758, 6.215], [9.831, 1.624, 13.29], [7.792, 2.586, 6.842], [8.871, 6.288, 5.995], [1.348, 5.217, 11.404], [0.295, 10.505, 16.066], [9.706, 9.625, 13.776], [8.246, 1.367, 5.852], [8.764, 0.432, 13.496], [8.867, 2.793, 8.053], [5.577, 0.962, 13.46], [2.251, 5.004, 8.926], [7.91, 5.144, 8.376], [1.009, 6.216, 12.618], [3.472, 9.816, 8.407], [2.805, 0.768, 10.811], [2.382, 2.622, 19.75], [8.176, 9.786, 18.088], [2.122, 9.842, 25.48], [6.354, 2.802, 21.848], [5.119, 5.924, 17.6], [8.595, 4.329, 19.66], [8.999, 6.38, 21.844], [7.364, 6.343, 25.483], [3.838, 6.322, 21.793], [3.867, 7.946, 19.849], [2.436, 8.091, 23.663], [10.18, 9.846, 25.43], [10.176, 6.35, 25.438], [6.363, 9.584, 21.28], [3.778, 0.442, 15.779], [6.217, 1.094, 25.052], [4.967, 4.601, 23.47], [8.809, 6.347, 23.961], [3.781, 9.936, 21.711], [5.379, 7.815, 21.172], [4.966, 1.094, 23.465], [7.692, 4.596, 23.667], [6.758, 5.622, 18.823], [7.691, 1.095, 23.667], [6.654, 8.392, 13.615], [4.922, 6.354, 25.428], [6.181, 7.645, 19.083], [1.03, 3.237, 18.357], [6.221, 4.595, 25.055], [5.141, 0.978, 21.356], [7.691, 8.095, 23.67], [4.855, 4.442, 21.311], [2.44, 1.094, 23.663], [10.219, 1.095, 23.477], [10.178, 2.845, 25.432], [7.365, 9.845, 25.483], [2.437, 4.597, 23.657], [3.554, 9.843, 23.947], [4.924, 9.846, 25.42], [10.383, 1.345, 21.405], [2.332, 6.443, 20.197], [0.974, 1.093, 25.058], [10.218, 4.597, 23.478], [6.216, 8.094, 25.056], [3.768, 2.701, 21.787], [0.975, 4.594, 25.059], [3.533, 8.134, 16.127], [0.972, 8.092, 25.061], [6.625, 1.171, 19.903], [2.121, 6.34, 25.481], [1.419, 8.404, 20.363], [2.121, 2.847, 25.474], [6.029, 3.855, 19.631], [4.143, 3.074, 17.259], [7.609, 2.73, 15.993], [3.557, 6.345, 23.95], [8.807, 9.845, 23.959], [4.924, 2.846, 25.419], [10.175, 4.795, 21.305], [7.365, 2.845, 25.479], [9.389, 9.906, 21.768], [3.965, 8.933, 13.113], [8.809, 2.845, 23.958], [10.282, 7.961, 21.416], [3.556, 2.846, 23.945], [8.969, 2.974, 21.858], [0.926, 3.135, 21.141], [10.219, 8.092, 23.477], [1.066, 6.266, 21.788], [10.029, 4.508, 17.993], [1.807, 6.762, 16.312], [4.966, 8.093, 23.467], [8.487, 6.262, 17.871], [7.545, 2.764, 20.389], [6.347, 3.476, 12.458], [7.185, 10.085, 16.401], [1.495, 0.777, 20.467], [2.459, 6.821, 13.098], [6.826, 7.231, 14.951], [0.678, 1.785, 16.831], [9.046, 1.383, 19.95], [2.874, 9.535, 14.677], [7.972, 10.055, 20.09], [4.046, 1.3, 19.674], [6.766, 4.228, 17.026], [0.233, 5.452, 13.807], [5.996, 9.921, 12.331], [9.056, 8.232, 19.824], [6.227, 1.241, 16.98], [3.166, 5.27, 15.814], [10.504, 9.36, 9.926], [9.232, 2.731, 17.17], [4.227, 1.129, 17.389], [3.252, 4.542, 19.984], [4.357, 9.734, 18.168], [2.343, 1.148, 17.965], [10.955, 5.562, 19.533], [4.412, 7.005, 11.244], [2.716, 6.832, 18.112], [8.537, 5.046, 12.477], [8.876, 8.643, 15.961], [9.166, 8.049, 17.91], [2.054, 0.7, 13.429], [10.859, 5.484, 16.562], [4.467, 7.843, 17.84], [6.248, 5.988, 20.929], [4.795, 4.519, 16.17], [2.815, 9.868, 19.899]]}, "run_times": ["melt and quench of 2 cells with the learned potential PET-MAD, 64 runs (180 atoms): 2,268 to 5,567 s each on 4 vCPUs (AMD EPYC, Intel Xeon).", "r²SCAN relaxation, 128 runs (180 atoms): 93 to 1,139 s each on 16 vCPUs (AMD EPYC, Intel Xeon).", "HSE06 single point, 4 runs (180 atoms): 490 to 1,133 s each on 16 vCPUs (AMD EPYC, Intel Xeon)."]}